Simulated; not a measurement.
{"fragment": "AlH2Br", "formula": "AlH2Br", "face": "Al₃Ta(110)", "about": "Part of a network of reactions for the thermal atomic layer deposition of Al3Ta on itself. The slab was cut from the crystal at rev-vdW-DF2's lattice (a = 3.846, c = 8.550 Å), and is 8.1 Å thick, with its lowest 57% of atoms held and Al outermost. In rev-vdW-DF2 it had the lowest surface energy of 23 endings of 9 low-index faces that aren't polar, each in its smallest cell, at chemical potentials midway between those of the film's equilibria with its two neighbouring solids. In rev-vdW-DF2's tests of this slab with Cl, CO and an adatom, a finer k-mesh than the energies' moved an energy of adsorption by up to 0.01 eV (0.7%), a wider cell (where the site was the same) by 0.01 eV (0.6%), and more held layers by 0.04 eV (2.3%), where the percentages are of those energies' mean size.", "method": "Plane-wave PAW DFT. rev-vdW-DF2 made the structures and vibrations, from starts that learned potentials proposed, and r²SCAN+rVV10, optB88-vdW and RPBE are single points on those structures. optB88-vdW is close kin to rev-vdW-DF2, so their agreement shows little, and RPBE has no dispersion, so it binds large fragments too weakly. A star marks what is adsorbed. Each fragment is alone in its cell on a clean face, where a film that grows is crowded and rough. Energies are electronic, with no zero-point energy unless they say so. The slab is Al66Ta18, with its lowest 48 atoms held, in a cell of 1.40 nm² by 25 Å, with a dipole correction. Its k-mesh is 2×2 shifted for structures and 3×3 for energies, which are extrapolated from a Gaussian smearing of 0.2 eV. Each energy had a search for lower electronic states. rev-vdW-DF2's also tested for a magnet, and the other methods have spin only where it found one. Free molecules and solids were relaxed in rev-vdW-DF2 too, in cells and meshes of their own, and each method has one cutoff for them and the slab. Atoms count as bonded within 1.22 times the sum of their covalent radii plus 0.1 Å, and hollows of different stacking aren't told apart. Wavenumbers are with the slab held still, so by the reduced mass the stretch of a bond to one of its atoms is too low, by up to about half where that atom is much the lighter.", "search": "The learned potential PET-MAD relaxed 40 starts, which were made by docking it at random sites. It then tried 16 changes to the lowest. Another learned potential relaxed 96 more starts. DFT relaxed 5 of the proposed structures.", "known_errors": ["Against 9 binding energies of H, O and small molecules on Ru, Rh and Ir, derived from measurements, the mean absolute error was 0.33 eV (29% of the mean size) in rev-vdW-DF2, 0.49 (43%) in r²SCAN+rVV10, 0.33 (29%) in optB88-vdW and 0.29 (25%) in RPBE. In rev-vdW-DF2, all of them were too strong. RPBE's error is mostly that of NH₃ and two alkanes, which it binds too weakly or not at all. In rev-vdW-DF2, 7 differences between them of over 0.2 eV (0.61 on average) were 25% off, and 100% had the right sign. So rev-vdW-DF2 missed our pass mark (0.2 eV and 25%, with differences under 50% off and 85% right in sign). Trends between faces are barely tested. No measured case had a halogen, a precursor or a large ligand, or was on Mo or a compound.", "In all 26 whole reactions that were checked against tabulated enthalpies (of metal halides, carbonyls and RuO₄), all four methods put the way from the gaseous precursor to the film too far uphill, by a mean 1.6 to 1.9 eV a molecule (47% to 57% of the mean size). Their spread doesn't show this error, and how it's shared among the steps is unknown.", "A random 75 early fragments were searched again, about three times as hard and from another seed. In rev-vdW-DF2 that found a state over 0.1 eV lower (3% of a mean formation energy) in 6 of them, by at most 0.8 eV. The larger ones among them had had about 50 to 65 starts on PET-MAD, where later ones have 112."], "first_starts_that_became_something_else_on_PET-MAD": {"AlHBr* + H*": 4, "AlH2* + Br*": 1}, "adsorption_energy_eV": {"reaction": "AlH2Br(g) → AlH2Br*", "rev-vdW-DF2": -2.18, "r²SCAN+rVV10": -2.44, "optB88-vdW": -2.12, "RPBE": -1.67, "range": "0.77 eV, 37% of their mean size (0.32 eV without RPBE)", "signs": "agree"}, "formation_energy_eV": {"reaction": "Al(solid) + HBr(g) + 0.5 H2(g) → AlH2Br*", "rev-vdW-DF2": -2.35, "r²SCAN+rVV10": -2.54, "optB88-vdW": -2.5, "RPBE": -1.88, "range": "0.66 eV, 28% of their mean size (0.19 eV without RPBE)", "signs": "agree"}, "desorption": {"about": "Whole, by detailed balance with an ideal gas, assuming that every collision sticks with no barrier, on 15 sites a nm². It may react sooner. The adsorbate's atoms vibrate harmonically on a rigid slab, with imaginary modes and those under 50 cm⁻¹ raised to that, which understates the entropy of what is loosely bound.", "°C": [200, 300, 400], "rev-vdW-DF2_zero_point_change_on_adsorbing_eV": 0.07, "free_energy_of_adsorption_at_10_Pa_eV": {"rev-vdW-DF2": [-0.83, -0.57, -0.3], "r²SCAN+rVV10": [-1.1, -0.83, -0.57], "optB88-vdW": [-0.78, -0.51, -0.25], "RPBE": [-0.33, -0.06, 0.21]}, "log10_rate_constant_per_s": {"rev-vdW-DF2": [-5.0, -1.1, 1.6], "r²SCAN+rVV10": [-7.9, -3.5, -0.4], "optB88-vdW": [-4.4, -0.7, 1.9], "RPBE": [0.4, 3.3, 5.4], "range": [8.3, 6.8, 5.8], "range_without_RPBE": [3.5, 2.8, 2.3]}}, "in_rev-vdW-DF2": {"bonded": "Al to 2 Al and 1 Ta; H to 1 Al (×2)", "bonds_to_the_slab_Å": {"Al1–Al(s)": [2.62, 2.63], "Al1–Ta(s)": [2.71], "H3–Al(s)": [1.76], "H4–Al(s)": [1.77]}, "own_bonds_Å": {"Al1–Br2": 2.32, "Al1–H3": 1.77, "Al1–H4": 1.77}, "bader_charge_e": -0.94, "bader_charges_e": {"Al1": 1.51, "Br2": -0.78, "H3": -0.84, "H4": -0.84}, "work_function_eV": {"clean": 4.01, "with_it": 4.42}, "d_band_centre_of_the_bonded_atoms_when_clean_eV": 0.47, "largest_move_of_a_slab_atom_Å": 0.12, "wavenumbers_cm-1": "21 34 123 207 207 426 505 665 1109 1216 1254 1280", "poses_and_their_eV_above_it_on_the_structures_mesh": [["Al to 2 Al and 1 Ta; H to 1 Al (×2)", 0.0], ["Al to 4 Al and 1 Ta; H to 1 Al (×2)", 0.07]], "structure_Å": "Al1 0.00 0.00 1.42; Br2 0.01 -1.44 3.24; H3 1.21 1.25 1.76; H4 -1.21 1.25 1.76; Ta(s) 0.00 -0.43 -1.26; Al(s) -1.44 1.74 0.08; Al(s) 1.44 1.74 0.08"}, "run_times": ["a search for a fragment's poses with the learned potential PET-MAD (88 atoms): 267 s on 16 vCPUs (Intel Xeon).", "relaxations with a learned potential, and not DFT (88 atoms): 13 s on one shared H100.", "rev-vdW-DF2 relaxation of a slab, 6 runs (84 to 88 atoms): 35 to 106 s each on 16 vCPUs (AMD EPYC, Intel Xeon).", "rev-vdW-DF2 single point on a slab, with a search for lower electronic states, 4 runs (84 to 88 atoms): 18 to 488 s each on 16 vCPUs (AMD EPYC, Intel Xeon).", "r²SCAN+rVV10 single point on a slab, with a search for lower electronic states, 2 runs (84 to 88 atoms): 126 to 184 s each on 16 vCPUs (AMD EPYC, Intel Xeon).", "optB88-vdW single point on a slab, with a search for lower electronic states, 2 runs (84 to 88 atoms): 29 to 110 s each on 16 vCPUs (AMD EPYC, Intel Xeon).", "RPBE single point on a slab, with a search for lower electronic states, 2 runs (84 to 88 atoms): 28 to 35 s each on 16 vCPUs (AMD EPYC).", "rev-vdW-DF2 force constants of an adsorbate by finite differences in the DFT code (88 atoms): 272 s on 16 vCPUs (AMD EPYC)."]}